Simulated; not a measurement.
{"material": "PtGe on AlP(001)", "family": "semiconductors under one contact", "design": {"semiconductor": "AlP", "face": "(001)", "contact": "PtGe"}, "name": "PtGe on AlP(001)", "semiconductor": "AlP", "semiconductor_face": "(001)", "contact": "PtGe", "contact_structure": "MnP type", "contact_space_group": "Pnma", "spin": "none, so any magnetic order is left out", "terminating_element": null, "segregated_element": null, "method": "Periodic cells of alternating semiconductor and contact, each with two interfaces and its own orientation of the contact, which takes the strain. The learned potential PET-MAD chose each cell's endings and arrangement. Our DFT code then relaxed all but the semiconductor's middle in r²SCAN (PAW, 480 eV). A barrier joins r²SCAN's Fermi level to the bulk's HSE06 band edges through the electrostatic potential in that middle, with spin–orbit coupling in the valence edge. It and the interface energy are means of the cell's two interfaces. The interface energy is against the bulk semiconductor and the strained contact, whose strain energy is the learned potential's, at the chemical potentials given, which are in the middle of any range that is left free, and against the pure element for any added atoms. That with no reservoir has each cell at the potentials that favour it least, of those that the two crystals allow. A relaxation has settled once its forces are under 0.12 eV/Å and the next step promises under 0.03 eV, or once they are under 0.35 eV/Å and two steps have gained under 0.03 eV.", "check_against_measurements": {"summary": "The calculated electron barriers were compared with 84 published values, for cleanly laid metals and a few silicides on 16 semiconductors, and their difference between two semiconductors under one contact was 0.42 eV off (root mean square), or 0.38 eV without two partly finished cases. Diamond, SiC, GaN and ZnO were then set aside, as their barriers had been 0.6 to 1.2 eV off in separate checks of changing the contact, and on the other eleven it was 0.30 eV off, against 0.58 eV for predicting none, with barriers that were 0.16 eV too low on average, and nearly 0.4 eV on ZnS, ZnTe and CdTe. The difference between two contacts on one III–V crystal was worse than predicting none, and so was that between two nitrides or other such compounds on Si or Ge. On Ge, counting a later comparison, six of the seven contacts that were calculated under 0.35 eV measure 0.49 to 0.60. The ordered alloys, InAs, GaSb, AlSb, AlP, BP, BAs, BeTe, CdSe, the polar faces of CdS, compound contacts on any of these but Si and Ge, hole barriers, interface energies and the effect of changing the face are unchecked.", "properties": {"electron barrier": {"bar": "missed, with an error in a change of 0.42 eV, against a bar of 0.40 and 1.50 for predicting no change, once two partly finished cases are counted", "least_change_taken_as_resolved": "0.45 eV"}}, "failed": {"a barrier's change between two contacts on one III–V crystal": "an error in a change of 0.22 eV, against a bar of 0.40 and 0.17 for predicting no change", "a barrier's change between two nitrides or other such compounds on Si or Ge": "an error in a change of 0.36 eV, against a bar of 0.40 and 0.26 for predicting no change"}}, "notes": ["every interface is clean and at 0 K; the search lets the outer 3 to 4 Å of each crystal mix, which for a reactive metal can take up most or all of the contact, as that may be only 11 Å thick", "the search is short and can miss the lowest arrangement, and the barriers have no image lowering or band bending", "the k-mesh is shifted to leave out the zone's centre, so states at a band's very edge aren't sampled; a negative barrier means that the Fermi level lies in the band, and its size is rough", "VASP supplied the band edges' small steps from the k-mesh to the true extrema, and the spin–orbit shift"], "caution": "Some of these results are doubtful; see the notes after them.", "electron_barrier_eV": 0.9, "hole_barrier_eV": 1.36, "hse06_band_gap_eV": 2.26, "interface_energy_J_per_m2": 0.69, "interface_energy_with_no_reservoir_J_per_m2": 1.49, "values_are": "means over the cells", "cells_without_a_result": 0, "barrier_standard_error_eV": 0.09, "barrier_standard_error_is": "from the difference between a cell's two interfaces", "chemical_potentials_against_the_elements_eV": {"Al": -0.75, "P": -0.75, "Pt": -0.47, "Ge": -0.47}, "cells": [{"contact_face": "(001)", "contact_strains_percent": [-1.8, -5.2], "area_angstrom2": 59.9, "formula": "Al42Ge30P36Pt37", "electron_barrier_eV": 0.72, "hole_barrier_eV": 1.53, "interface_energy_J_per_m2": 0.54, "rough_electron_barriers_at_the_semiconductors_upper_and_lower_faces_from_the_field_in_its_middle_eV": [1.02, 0.43], "k_mesh": [6, 2, 1], "largest_force_eV_per_angstrom": 0.107, "relaxation_settled": true, "thickest_mixed_layer_angstrom": 1.5, "contact_atoms": 67, "contact_atoms_over_3.6_angstrom_from_the_semiconductors": 49, "structure_from_the_learned_potential": {"lattice_angstrom": [[3.869, 3.869, 0.0], [-7.738, 7.738, 0.0], [-2.399, -1.187, 45.465]], "species": ["Pt", "Pt", "Pt", "Ge", "Ge", "Ge", "Ge", "Ge", "Ge", "Pt", "Pt", "Pt", "Pt", "Pt", "Pt", "Al", "Al", "Al", "Al", "Al", "Pt", "P", "P", "P", "P", "Al", "Al", "Al", "Al", "P", "P", "P", "P", "Al", "Al", "Al", "Al", "P", "P", "P", "P", "Al", "Al", "Al", "Al", "P", "P", "P", "P", "Al", "Al", "Al", "Al", "P", "P", "P", "P", "Al", "Al", "Al", "Al", "P", "P", "P", "P", "Al", "Al", "Al", "Al", "P", "P", "P", "P", "Al", "Al", "Al", "Al", "P", "P", "P", "P", "Al", "Al", "Al", "Al", "P", "P", "P", "P", "Al", "Al", "Al", "Al", "Al", "Pt", "Pt", "Pt", "Pt", "Pt", "Pt", "Ge", "Ge", "Ge", "Ge", "Ge", "Ge", "Pt", "Pt", "Pt", "Pt", "Pt", "Pt", "Ge", "Ge", "Ge", "Ge", "Ge", "Ge", "Pt", "Pt", "Pt", "Pt", "Pt", "Pt", "Ge", "Ge", "Ge", "Ge", "Ge", "Ge", "Pt", "Pt", "Pt", "Pt", "Pt", "Pt", "Ge", "Ge", "Ge", "Ge", "Ge", "Ge", "Pt", "Pt", "Pt"], "cartesian_positions_angstrom": [[-3.081, 8.596, -16.979], [-0.425, 5.898, -16.865], [1.981, 3.515, -16.779], [-2.675, 6.418, -15.748], [-5.292, 8.937, -15.748], [-0.473, 3.469, -15.74], [-5.897, 5.752, -14.752], [0.516, 7.019, -14.723], [-0.581, 0.606, -14.68], [0.83, 4.651, -14.062], [-4.225, 9.93, -13.623], [-3.627, 5.345, -13.597], [-6.032, 7.921, -13.547], [-1.894, 7.44, -13.454], [-1.225, 2.787, -13.356], [-1.204, 5.195, -12.666], [-3.967, 7.657, -11.992], [1.432, 4.282, -11.741], [-7.401, 7.46, -11.535], [-0.427, 7.913, -11.54], [1.745, 1.888, -11.22], [-0.603, 1.99, -11.066], [-0.128, 5.799, -10.405], [-3.685, 9.414, -10.229], [-3.964, 5.919, -10.201], [-1.965, 1.984, -9.064], [-1.997, 5.79, -8.909], [-5.636, 9.673, -8.841], [-5.764, 5.805, -8.727], [1.943, 3.928, -7.604], [-1.931, 3.841, -7.584], [-1.912, 7.689, -7.481], [-5.837, 7.778, -7.459], [-0.039, 0.015, -6.132], [0.008, 3.871, -6.18], [-3.843, 3.857, -6.14], [-3.863, 7.736, -6.126], [0.0, 1.935, -4.788], [0.0, 5.804, -4.788], [-3.869, 5.804, -4.788], [-3.869, 9.673, -4.788], [-1.935, 9.673, -3.42], [1.935, 1.935, -3.42], [1.935, 5.804, -3.42], [-1.935, 5.804, -3.42], [-5.804, 7.738, -2.052], [1.935, 3.869, -2.052], [-1.935, 3.869, -2.052], [-1.935, 7.738, -2.052], [-3.869, 3.869, -0.684], [-3.869, 7.738, -0.684], [0.0, 0.0, -0.684], [0.0, 3.869, -0.684], [-3.869, 5.804, 0.684], [-3.869, 9.673, 0.684], [0.0, 1.935, 0.684], [0.0, 5.804, 0.684], [1.935, 5.804, 2.052], [-1.935, 5.804, 2.052], [-5.804, 5.804, 2.052], [1.935, 1.935, 2.052], [-1.935, 3.869, 3.42], [-1.935, 7.738, 3.42], [-5.804, 7.738, 3.42], [1.935, 3.869, 3.42], [0.0, 0.0, 4.788], [0.0, 3.869, 4.788], [-3.869, 3.869, 4.788], [-3.869, 7.738, 4.788], [-0.018, 1.941, 6.151], [-0.026, 5.81, 6.17], [-3.842, 5.797, 6.17], [-3.852, 9.665, 6.151], [-5.804, 9.671, 7.482], [-1.911, 9.635, 7.517], [-1.957, 1.97, 7.519], [-1.933, 5.803, 7.59], [1.915, 3.881, 8.82], [-5.784, 7.721, 8.822], [-1.912, 7.747, 8.983], [-1.954, 3.86, 8.984], [-3.869, 11.605, 10.132], [-3.914, 7.773, 10.265], [0.049, 3.833, 10.267], [0.001, 7.738, 10.416], [0.197, 1.853, 11.556], [-4.064, 9.748, 11.559], [-3.939, 5.89, 11.723], [0.069, 5.716, 11.725], [-6.022, 6.174, 12.813], [2.154, 5.442, 12.813], [1.935, 1.929, 13.344], [-0.582, 4.823, 13.867], [-3.283, 6.776, 13.869], [-5.494, 7.572, 14.787], [1.63, 4.03, 14.781], [-3.301, 9.195, 14.902], [-0.56, 2.405, 14.898], [-1.132, 6.92, 15.165], [-2.734, 4.676, 15.167], [-3.871, 11.599, 15.927], [-4.969, 5.39, 16.095], [1.109, 6.208, 16.087], [0.648, 3.193, 17.04], [-4.505, 8.399, 17.044], [-1.933, 5.796, 17.25], [-6.752, 8.674, 18.228], [-1.625, 3.487, 18.23], [-4.208, 6.205, 18.402], [-2.235, 8.109, 18.23], [-4.848, 10.66, 18.235], [0.348, 5.393, 18.387], [-3.865, 3.858, 19.483], [-6.516, 6.425, 19.504], [-1.216, 1.297, 19.501], [-3.165, 7.157, 20.51], [-5.796, 9.667, 20.437], [-0.67, 4.45, 20.504], [-0.95, 6.763, 21.702], [-3.557, 9.371, 21.733], [1.636, 4.171, 21.682], [-2.896, 4.836, 21.677], [-5.483, 7.428, 21.654], [-0.298, 2.234, 21.711], [-1.277, 9.04, 22.895], [-3.862, 11.6, 22.941], [1.294, 6.423, 22.907], [-1.913, 5.79, 23.891], [-4.504, 8.394, 23.909], [0.668, 3.228, 23.897], [-4.202, 6.115, 25.102], [-6.756, 8.686, 25.119], [-1.592, 3.552, 25.084], [-2.239, 8.023, 25.092], [-4.866, 10.663, 25.154], [0.356, 5.479, 25.14], [-3.825, 3.889, 26.335], [-6.467, 6.406, 26.298], [-1.207, 1.368, 26.372], [-3.279, 6.983, 27.304], [-5.889, 9.604, 27.344], [-0.618, 4.516, 27.313], [-1.06, 6.819, 28.465], [-3.511, 9.307, 28.481], [1.667, 4.11, 28.445]]}, "structure_relaxed_in_r2scan": {"lattice_angstrom": [[3.869, 3.869, 0.0], [-7.738, 7.738, 0.0], [-2.551, -1.048, 45.451]], "species": ["Pt", "Pt", "Pt", "Ge", "Ge", "Ge", "Ge", "Ge", "Ge", "Pt", "Pt", "Pt", "Pt", "Pt", "Pt", "Al", "Al", "Al", "Al", "Al", "Pt", "P", "P", "P", "P", "Al", "Al", "Al", "Al", "P", "P", "P", "P", "Al", "Al", "Al", "Al", "P", "P", "P", "P", "Al", "Al", "Al", "Al", "P", "P", "P", "P", "Al", "Al", "Al", "Al", "P", "P", "P", "P", "Al", "Al", "Al", "Al", "P", "P", "P", "P", "Al", "Al", "Al", "Al", "P", "P", "P", "P", "Al", "Al", "Al", "Al", "P", "P", "P", "P", "Al", "Al", "Al", "Al", "P", "P", "P", "P", "Al", "Al", "Al", "Al", "Al", "Pt", "Pt", "Pt", "Pt", "Pt", "Pt", "Ge", "Ge", "Ge", "Ge", "Ge", "Ge", "Pt", "Pt", "Pt", "Pt", "Pt", "Pt", "Ge", "Ge", "Ge", "Ge", "Ge", "Ge", "Pt", "Pt", "Pt", "Pt", "Pt", "Pt", "Ge", "Ge", "Ge", "Ge", "Ge", "Ge", "Pt", "Pt", "Pt", "Pt", "Pt", "Pt", "Ge", "Ge", "Ge", "Ge", "Ge", "Ge", "Pt", "Pt", "Pt"], "cartesian_positions_angstrom": [[-2.983, 8.597, -16.923], [-0.303, 5.844, -16.842], [2.134, 3.414, -16.66], [-2.497, 6.389, -15.724], [-5.336, 8.772, -15.769], [-0.373, 3.385, -15.768], [-5.856, 5.67, -14.711], [0.605, 6.942, -14.752], [-0.462, 0.608, -14.694], [0.901, 4.578, -14.06], [-4.208, 9.888, -13.671], [-3.597, 5.219, -13.673], [-5.932, 7.825, -13.51], [-2.019, 7.432, -13.305], [-1.168, 2.73, -13.358], [-1.163, 5.165, -12.73], [-3.999, 7.647, -11.819], [1.448, 4.267, -11.736], [-7.411, 7.387, -11.586], [-0.371, 7.905, -11.554], [1.716, 1.852, -11.26], [-0.606, 1.969, -11.052], [-0.096, 5.79, -10.419], [-3.691, 9.426, -10.165], [-3.948, 5.876, -10.149], [-1.955, 1.983, -9.068], [-1.961, 5.779, -8.911], [-5.664, 9.685, -8.87], [-5.751, 5.794, -8.7], [1.928, 3.928, -7.606], [-1.926, 3.834, -7.579], [-1.909, 7.675, -7.467], [-5.838, 7.788, -7.466], [-0.043, 0.013, -6.147], [0.005, 3.871, -6.183], [-3.836, 3.856, -6.146], [-3.868, 7.737, -6.136], [0.0, 1.935, -4.788], [0.0, 5.804, -4.788], [-3.869, 5.804, -4.788], [-3.869, 9.673, -4.788], [-1.935, 9.673, -3.42], [1.935, 1.935, -3.42], [1.935, 5.804, -3.42], [-1.935, 5.804, -3.42], [-5.804, 7.738, -2.052], [1.935, 3.869, -2.052], [-1.935, 3.869, -2.052], [-1.935, 7.738, -2.052], [-3.869, 3.869, -0.684], [-3.869, 7.738, -0.684], [0.0, 0.0, -0.684], [0.0, 3.869, -0.684], [-3.869, 5.804, 0.684], [-3.869, 9.673, 0.684], [0.0, 1.935, 0.684], [0.0, 5.804, 0.684], [1.935, 5.804, 2.052], [-1.935, 5.804, 2.052], [-5.804, 5.804, 2.052], [1.935, 1.935, 2.052], [-1.935, 3.869, 3.42], [-1.935, 7.738, 3.42], [-5.804, 7.738, 3.42], [1.935, 3.869, 3.42], [0.0, 0.0, 4.788], [0.0, 3.869, 4.788], [-3.869, 3.869, 4.788], [-3.869, 7.738, 4.788], [-0.024, 1.941, 6.147], [-0.029, 5.81, 6.163], [-3.838, 5.798, 6.163], [-3.843, 9.666, 6.147], [-5.802, 9.67, 7.473], [-1.902, 9.622, 7.525], [-1.964, 1.985, 7.524], [-1.933, 5.806, 7.598], [1.901, 3.886, 8.797], [-5.762, 7.718, 8.802], [-1.9, 7.736, 8.994], [-1.967, 3.875, 8.99], [-3.867, 11.599, 10.074], [-3.903, 7.746, 10.276], [0.038, 3.865, 10.261], [0.002, 7.744, 10.466], [0.168, 1.853, 11.469], [-4.028, 9.753, 11.498], [-3.942, 5.898, 11.775], [0.081, 5.713, 11.763], [-6.045, 6.194, 12.847], [2.193, 5.401, 12.817], [1.924, 1.924, 13.128], [-0.563, 4.82, 13.908], [-3.283, 6.78, 13.928], [-5.505, 7.722, 14.714], [1.639, 3.887, 14.677], [-3.205, 9.209, 14.974], [-0.608, 2.351, 14.949], [-1.11, 6.967, 15.176], [-2.687, 4.646, 15.2], [-3.882, 11.564, 15.871], [-4.875, 5.495, 16.07], [1.073, 6.134, 16.094], [0.652, 3.285, 17.016], [-4.512, 8.387, 17.052], [-1.875, 5.837, 17.249], [-6.757, 8.702, 18.069], [-1.626, 3.523, 18.11], [-4.152, 6.168, 18.457], [-2.239, 8.162, 18.08], [-4.897, 10.741, 18.251], [0.384, 5.407, 18.499], [-3.959, 3.812, 19.551], [-6.582, 6.372, 19.47], [-1.102, 1.451, 19.511], [-3.178, 7.176, 20.495], [-5.817, 9.711, 20.387], [-0.703, 4.463, 20.508], [-1.106, 7.017, 21.913], [-3.418, 9.291, 21.897], [1.633, 4.217, 21.509], [-2.838, 4.857, 21.606], [-5.525, 7.512, 21.416], [-0.313, 2.285, 21.876], [-1.1, 9.335, 22.932], [-3.955, 11.511, 22.894], [1.125, 6.364, 22.871], [-1.963, 5.837, 23.942], [-4.533, 8.464, 23.951], [0.829, 3.456, 23.849], [-4.223, 6.225, 25.198], [-6.836, 8.797, 24.868], [-1.536, 3.53, 24.805], [-2.228, 8.109, 25.07], [-4.928, 10.754, 25.4], [0.335, 5.528, 25.35], [-3.767, 3.978, 26.326], [-6.497, 6.514, 26.316], [-1.158, 1.522, 26.355], [-3.322, 7.089, 27.324], [-6.074, 9.619, 27.303], [-0.795, 4.449, 27.274], [-1.128, 6.962, 28.468], [-3.452, 9.352, 28.571], [1.577, 4.23, 28.27]]}}, {"contact_face": "(001)", "contact_strains_percent": [4.2, 0.5], "area_angstrom2": 89.8, "formula": "Al55Ge31P48Pt40", "electron_barrier_eV": 1.07, "hole_barrier_eV": 1.18, "interface_energy_J_per_m2": 0.67, "rough_electron_barriers_at_the_semiconductors_upper_and_lower_faces_from_the_field_in_its_middle_eV": [1.01, 1.14], "k_mesh": [4, 2, 1], "largest_force_eV_per_angstrom": 0.104, "relaxation_settled": true, "thickest_mixed_layer_angstrom": 1.1, "contact_atoms": 71, "contact_atoms_over_3.6_angstrom_from_the_semiconductors": 43, "structure_from_the_learned_potential": {"lattice_angstrom": [[7.738, 0.0, 0.0], [0.0, 11.608, 0.0], [2.493, 4.511, 37.256]], "species": ["Pt", "Pt", "Pt", "Pt", "Ge", "Ge", "Ge", "Ge", "Ge", "Ge", "Al", "Ge", "Pt", "Pt", "Pt", "Pt", "Pt", "Pt", "Pt", "Pt", "Al", "Al", "Al", "Al", "Al", "Al", "P", "P", "P", "P", "P", "P", "Al", "Al", "Al", "Al", "Al", "Al", "P", "P", "P", "P", "P", "P", "Al", "Al", "Al", "Al", "Al", "Al", "P", "P", "P", "P", "P", "P", "Al", "Al", "Al", "Al", "Al", "Al", "P", "P", "P", "P", "P", "P", "Al", "Al", "Al", "Al", "Al", "Al", "P", "P", "P", "P", "P", "P", "Al", "Al", "Al", "Al", "Al", "Al", "P", "P", "P", "P", "P", "P", "Al", "Al", "Al", "Al", "Al", "Al", "P", "P", "P", "P", "P", "P", "Al", "Al", "Al", "Al", "Al", "Al", "P", "P", "P", "P", "P", "P", "Al", "Al", "Al", "Al", "Al", "Al", "Pt", "Pt", "Pt", "Pt", "Ge", "Pt", "Ge", "Pt", "Pt", "Pt", "Ge", "Ge", "Ge", "Ge", "Ge", "Ge", "Pt", "Pt", "Pt", "Pt", "Pt", "Pt", "Pt", "Pt", "Ge", "Ge", "Ge", "Ge", "Ge", "Ge", "Ge", "Ge", "Pt", "Pt", "Pt", "Pt", "Pt", "Pt", "Pt", "Pt", "Ge", "Ge", "Ge", "Ge", "Ge", "Ge", "Ge", "Ge", "Pt", "Pt", "Pt", "Pt"], "cartesian_positions_angstrom": [[3.815, 8.787, -15.895], [7.536, 3.063, -15.885], [3.67, 3.044, -15.836], [7.71, 8.81, -15.8], [1.601, 1.329, -15.223], [5.511, 1.368, -15.217], [5.49, 6.965, -15.08], [1.694, 6.989, -15.098], [7.308, 4.921, -14.137], [7.574, 10.6, -14.036], [3.477, 4.752, -13.937], [3.772, 10.222, -13.902], [1.571, 3.141, -13.496], [5.718, 3.114, -13.434], [1.832, 8.701, -13.331], [5.806, 8.721, -13.389], [5.484, 0.187, -13.005], [1.982, 0.137, -13.039], [1.422, 5.927, -12.87], [5.308, 5.897, -12.8], [3.616, 2.289, -12.414], [3.775, 7.888, -11.881], [7.635, 7.929, -11.848], [7.596, 3.669, -11.706], [7.635, 0.083, -11.55], [3.722, 11.502, -11.196], [3.985, 5.826, -10.591], [0.061, 5.811, -10.498], [7.71, 9.69, -10.232], [-0.052, 1.944, -10.129], [3.851, 9.506, -10.111], [3.803, 1.962, -10.096], [5.801, 5.856, -9.066], [2.042, 5.79, -9.13], [1.886, 9.627, -8.832], [5.814, 9.654, -8.826], [5.756, 1.968, -8.805], [1.884, 1.941, -8.786], [1.945, 3.943, -7.568], [5.808, 3.959, -7.562], [1.946, 7.648, -7.57], [5.841, 7.696, -7.534], [5.776, 11.612, -7.489], [1.904, 11.581, -7.482], [3.848, -0.004, -6.134], [3.874, 3.891, -6.177], [3.881, 7.723, -6.182], [-0.026, -0.003, -6.132], [0.005, 3.897, -6.183], [0.026, 7.713, -6.169], [3.869, 1.935, -4.788], [3.869, 5.804, -4.788], [3.869, 9.673, -4.788], [0.0, 1.935, -4.788], [0.0, 5.804, -4.788], [0.0, 9.673, -4.788], [5.804, 9.673, -3.42], [5.804, 1.935, -3.42], [5.804, 5.804, -3.42], [1.935, 9.673, -3.42], [1.935, 1.935, -3.42], [1.935, 5.804, -3.42], [5.804, 11.608, -2.052], [5.804, 3.869, -2.052], [5.804, 7.738, -2.052], [1.935, 11.608, -2.052], [1.935, 3.869, -2.052], [1.935, 7.738, -2.052], [0.0, 7.738, -0.684], [0.0, 0.0, -0.684], [0.0, 3.869, -0.684], [3.869, 7.738, -0.684], [3.869, 0.0, -0.684], [3.869, 3.869, -0.684], [0.0, 9.673, 0.684], [0.0, 1.935, 0.684], [0.0, 5.804, 0.684], [3.869, 9.673, 0.684], [3.869, 1.935, 0.684], [3.869, 5.804, 0.684], [1.935, 5.804, 2.052], [1.935, 9.673, 2.052], [1.935, 1.935, 2.052], [5.804, 5.804, 2.052], [5.804, 9.673, 2.052], [5.804, 1.935, 2.052], [1.935, 7.738, 3.42], [1.935, 11.608, 3.42], [1.935, 3.869, 3.42], [5.804, 7.738, 3.42], [5.804, 11.608, 3.42], [5.804, 3.869, 3.42], [3.869, 3.869, 4.788], [3.869, 7.738, 4.788], [3.869, 0.0, 4.788], [7.738, 3.869, 4.788], [7.738, 7.738, 4.788], [7.738, 0.0, 4.788], [3.866, 5.81, 6.239], [3.871, 9.662, 6.127], [3.866, 1.941, 6.128], [7.742, 5.81, 6.224], [7.734, 9.662, 6.13], [7.742, 1.94, 6.129], [5.804, 1.928, 7.469], [1.935, 9.659, 7.47], [1.937, 1.98, 7.481], [5.8, 9.621, 7.482], [5.814, 5.831, 7.639], [1.925, 5.796, 7.65], [1.937, 0.023, 8.772], [5.795, 11.566, 8.779], [5.832, 3.801, 8.906], [1.911, 7.818, 8.957], [1.935, 3.79, 9.013], [5.79, 7.821, 9.045], [0.01, 11.581, 10.125], [3.853, 11.578, 10.151], [3.943, 3.427, 10.3], [7.691, 3.358, 10.347], [3.814, 8.269, 10.348], [0.012, 8.364, 10.344], [4.45, 1.6, 11.919], [7.585, 1.505, 12.04], [3.357, 10.048, 12.036], [0.188, 10.12, 12.114], [2.071, 5.19, 12.326], [0.52, 7.159, 12.381], [5.687, 11.101, 12.493], [7.543, 4.427, 12.519], [3.579, 7.164, 12.498], [4.336, 4.448, 12.502], [2.151, 0.664, 12.723], [5.934, 6.452, 12.964], [4.456, 2.653, 14.184], [0.385, 2.724, 14.219], [4.102, 8.836, 14.211], [0.369, 8.698, 14.265], [2.127, 10.525, 14.675], [6.075, 10.361, 14.848], [2.035, 4.626, 14.884], [5.924, 4.669, 14.913], [6.334, 1.742, 15.593], [6.186, 7.502, 15.427], [2.481, 1.751, 15.365], [2.326, 7.569, 15.504], [4.026, 5.736, 16.063], [4.184, 11.542, 16.003], [0.216, 5.754, 16.068], [0.3, 11.534, 16.045], [6.043, 3.596, 17.214], [6.054, 9.298, 17.197], [2.214, 3.48, 17.176], [2.166, 9.398, 17.131], [4.294, 7.512, 17.815], [4.356, 1.725, 17.795], [0.392, 7.544, 17.804], [0.526, 1.703, 17.814], [3.994, 4.627, 18.483], [4.041, 10.432, 18.405], [0.182, 4.627, 18.479], [0.175, 10.432, 18.43], [6.146, 6.409, 19.078], [6.194, 0.594, 19.042], [2.261, 6.452, 19.062], [2.373, 0.667, 19.088], [4.294, 2.816, 20.196], [4.205, 8.663, 20.171], [0.438, 2.795, 20.185], [0.302, 8.664, 20.18], [5.947, 4.664, 20.857], [6.009, 10.404, 20.842], [2.069, 4.645, 20.821], [2.126, 10.471, 20.798]]}, "structure_relaxed_in_r2scan": {"lattice_angstrom": [[7.738, 0.0, 0.0], [0.0, 11.608, 0.0], [2.43, 4.504, 37.214]], "species": ["Pt", "Pt", "Pt", "Pt", "Ge", "Ge", "Ge", "Ge", "Ge", "Ge", "Al", "Ge", "Pt", "Pt", "Pt", "Pt", "Pt", "Pt", "Pt", "Pt", "Al", "Al", "Al", "Al", "Al", "Al", "P", "P", "P", "P", "P", "P", "Al", "Al", "Al", "Al", "Al", "Al", "P", "P", "P", "P", "P", "P", "Al", "Al", "Al", "Al", "Al", "Al", "P", "P", "P", "P", "P", "P", "Al", "Al", "Al", "Al", "Al", "Al", "P", "P", "P", "P", "P", "P", "Al", "Al", "Al", "Al", "Al", "Al", "P", "P", "P", "P", "P", "P", "Al", "Al", "Al", "Al", "Al", "Al", "P", "P", "P", "P", "P", "P", "Al", "Al", "Al", "Al", "Al", "Al", "P", "P", "P", "P", "P", "P", "Al", "Al", "Al", "Al", "Al", "Al", "P", "P", "P", "P", "P", "P", "Al", "Al", "Al", "Al", "Al", "Al", "Pt", "Pt", "Pt", "Pt", "Ge", "Pt", "Ge", "Pt", "Pt", "Pt", "Ge", "Ge", "Ge", "Ge", "Ge", "Ge", "Pt", "Pt", "Pt", "Pt", "Pt", "Pt", "Pt", "Pt", "Ge", "Ge", "Ge", "Ge", "Ge", "Ge", "Ge", "Ge", "Pt", "Pt", "Pt", "Pt", "Pt", "Pt", "Pt", "Pt", "Ge", "Ge", "Ge", "Ge", "Ge", "Ge", "Ge", "Ge", "Pt", "Pt", "Pt", "Pt"], "cartesian_positions_angstrom": [[3.855, 8.706, -15.841], [7.586, 3.025, -15.878], [3.725, 3.072, -15.829], [7.75, 8.76, -15.758], [1.63, 1.303, -15.162], [5.565, 1.356, -15.169], [5.645, 6.949, -15.056], [1.8, 6.949, -15.064], [7.423, 4.855, -14.147], [7.654, 10.518, -14.005], [3.606, 4.715, -13.883], [3.819, 10.188, -13.883], [1.625, 3.158, -13.48], [5.746, 3.104, -13.401], [1.892, 8.639, -13.292], [5.823, 8.662, -13.327], [5.559, 0.125, -12.999], [2.039, 0.09, -13.024], [1.528, 5.877, -12.806], [5.5, 5.829, -12.74], [3.651, 2.275, -12.41], [3.862, 7.929, -11.819], [7.699, 7.923, -11.813], [7.626, 3.685, -11.7], [7.709, 0.07, -11.566], [3.798, 11.5, -11.21], [3.943, 5.875, -10.612], [0.014, 5.81, -10.503], [7.726, 9.698, -10.217], [-0.038, 1.936, -10.15], [3.871, 9.535, -10.07], [3.824, 1.966, -10.104], [5.776, 5.847, -9.081], [2.01, 5.79, -9.147], [1.894, 9.634, -8.818], [5.838, 9.662, -8.806], [5.778, 1.964, -8.814], [1.894, 1.942, -8.802], [1.934, 3.951, -7.578], [5.795, 3.961, -7.567], [1.938, 7.634, -7.575], [5.826, 7.677, -7.538], [5.791, 11.623, -7.479], [1.907, 11.595, -7.481], [3.852, -0.001, -6.136], [3.863, 3.889, -6.181], [3.87, 7.724, -6.181], [-0.016, 0.0, -6.126], [-0.002, 3.9, -6.186], [0.019, 7.709, -6.17], [3.869, 1.935, -4.788], [3.869, 5.804, -4.788], [3.869, 9.673, -4.788], [0.0, 1.935, -4.788], [0.0, 5.804, -4.788], [0.0, 9.673, -4.788], [5.804, 9.673, -3.42], [5.804, 1.935, -3.42], [5.804, 5.804, -3.42], [1.935, 9.673, -3.42], [1.935, 1.935, -3.42], [1.935, 5.804, -3.42], [5.804, 11.608, -2.052], [5.804, 3.869, -2.052], [5.804, 7.738, -2.052], [1.935, 11.608, -2.052], [1.935, 3.869, -2.052], [1.935, 7.738, -2.052], [0.0, 7.738, -0.684], [0.0, 0.0, -0.684], [0.0, 3.869, -0.684], [3.869, 7.738, -0.684], [3.869, 0.0, -0.684], [3.869, 3.869, -0.684], [0.0, 9.673, 0.684], [0.0, 1.935, 0.684], [0.0, 5.804, 0.684], [3.869, 9.673, 0.684], [3.869, 1.935, 0.684], [3.869, 5.804, 0.684], [1.935, 5.804, 2.052], [1.935, 9.673, 2.052], [1.935, 1.935, 2.052], [5.804, 5.804, 2.052], [5.804, 9.673, 2.052], [5.804, 1.935, 2.052], [1.935, 7.738, 3.42], [1.935, 11.608, 3.42], [1.935, 3.869, 3.42], [5.804, 7.738, 3.42], [5.804, 11.608, 3.42], [5.804, 3.869, 3.42], [3.869, 3.869, 4.788], [3.869, 7.738, 4.788], [3.869, 0.0, 4.788], [7.738, 3.869, 4.788], [7.738, 7.738, 4.788], [7.738, 0.0, 4.788], [3.859, 5.809, 6.241], [3.874, 9.665, 6.129], [3.864, 1.945, 6.138], [7.732, 5.808, 6.226], [7.728, 9.664, 6.119], [7.73, 1.947, 6.134], [5.798, 1.964, 7.493], [1.926, 9.653, 7.454], [1.926, 1.976, 7.483], [5.806, 9.634, 7.482], [5.806, 5.832, 7.646], [1.916, 5.8, 7.654], [1.91, 0.006, 8.768], [5.811, 11.587, 8.773], [5.765, 3.824, 8.967], [1.939, 7.837, 8.957], [1.888, 3.784, 9.016], [5.823, 7.832, 9.035], [-0.002, 11.574, 10.149], [3.851, 11.563, 10.098], [3.862, 3.358, 10.343], [7.648, 3.355, 10.36], [3.856, 8.3, 10.334], [0.045, 8.366, 10.342], [4.223, 1.501, 11.994], [7.538, 1.481, 12.1], [3.608, 10.074, 12.098], [0.279, 10.123, 12.169], [2.021, 5.259, 12.221], [0.375, 7.119, 12.363], [5.811, 11.24, 12.606], [7.575, 4.376, 12.553], [3.54, 7.183, 12.451], [4.204, 4.391, 12.561], [2.062, 0.549, 12.824], [5.844, 6.339, 12.887], [4.469, 2.574, 14.23], [0.451, 2.683, 14.27], [4.22, 8.727, 14.237], [0.401, 8.656, 14.253], [2.2, 10.448, 14.671], [6.159, 10.328, 14.875], [2.061, 4.585, 14.883], [5.906, 4.648, 14.868], [6.383, 1.702, 15.596], [6.21, 7.53, 15.42], [2.505, 1.704, 15.478], [2.334, 7.578, 15.451], [4.025, 5.701, 16.026], [4.216, 11.472, 16.028], [0.204, 5.678, 16.019], [0.393, 11.502, 16.074], [6.075, 3.554, 17.204], [6.128, 9.26, 17.228], [2.248, 3.477, 17.195], [2.237, 9.3, 17.181], [4.252, 7.451, 17.781], [4.376, 1.655, 17.792], [0.359, 7.445, 17.763], [0.522, 1.646, 17.847], [4.085, 4.578, 18.51], [4.162, 10.37, 18.438], [0.235, 4.54, 18.483], [0.288, 10.391, 18.463], [6.136, 6.331, 19.052], [6.224, 0.542, 19.048], [2.251, 6.368, 19.04], [2.418, 0.645, 19.087], [4.321, 2.779, 20.225], [4.222, 8.589, 20.155], [0.424, 2.752, 20.218], [0.327, 8.583, 20.14], [5.975, 4.707, 20.932], [6.112, 10.366, 20.896], [2.076, 4.624, 20.856], [2.241, 10.434, 20.782]]}}, {"contact_face": "(100)", "contact_strains_percent": [4.2, -5.2], "area_angstrom2": 89.8, "formula": "Al54Ge32P48Pt40", "electron_barrier_eV": 0.91, "hole_barrier_eV": 1.35, "interface_energy_J_per_m2": 0.67, "rough_electron_barriers_at_the_semiconductors_upper_and_lower_faces_from_the_field_in_its_middle_eV": [0.76, 1.05], "k_mesh": [4, 2, 1], "largest_force_eV_per_angstrom": 0.076, "relaxation_settled": true, "thickest_mixed_layer_angstrom": 0.1, "contact_atoms": 72, "contact_atoms_over_3.6_angstrom_from_the_semiconductors": 46, "structure_from_the_learned_potential": {"lattice_angstrom": [[7.738, 0.0, 0.0], [0.0, 11.608, 0.0], [3.406, -4.14, 36.477]], "species": ["Pt", "Pt", "Pt", "Pt", "Pt", "Pt", "Pt", "Pt", "Ge", "Ge", "Ge", "Ge", "Ge", "Ge", "Ge", "Ge", "Pt", "Pt", "Pt", "Pt", "Pt", "Pt", "Al", "Al", "Pt", "Pt", "Al", "Al", "Al", "Al", "P", "P", "P", "P", "P", "P", "Al", "Al", "Al", "Al", "Al", "Al", "P", "P", "P", "P", "P", "P", "Al", "Al", "Al", "Al", "Al", "Al", "P", "P", "P", "P", "P", "P", "Al", "Al", "Al", "Al", "Al", "Al", "P", "P", "P", "P", "P", "P", "Al", "Al", "Al", "Al", "Al", "Al", "P", "P", "P", "P", "P", "P", "Al", "Al", "Al", "Al", "Al", "Al", "P", "P", "P", "P", "P", "P", "Al", "Al", "Al", "Al", "Al", "Al", "P", "P", "P", "P", "P", "P", "Al", "Al", "Al", "Al", "Al", "Al", "P", "P", "P", "P", "P", "P", "Al", "Al", "Al", "Al", "Al", "Al", "Pt", "Pt", "Pt", "Pt", "Pt", "Pt", "Pt", "Pt", "Ge", "Ge", "Ge", "Ge", "Ge", "Ge", "Ge", "Ge", "Pt", "Pt", "Pt", "Pt", "Pt", "Pt", "Pt", "Pt", "Ge", "Ge", "Ge", "Ge", "Ge", "Ge", "Ge", "Ge", "Pt", "Pt", "Pt", "Pt", "Pt", "Pt", "Pt", "Pt", "Ge", "Ge", "Ge", "Ge", "Ge", "Ge", "Ge", "Ge"], "cartesian_positions_angstrom": [[5.799, 3.475, -16.049], [1.929, 3.476, -16.048], [5.799, 9.215, -15.924], [1.93, 9.215, -15.923], [7.734, 1.161, -15.874], [7.732, 7.007, -15.815], [3.863, 7.007, -15.815], [3.865, 1.161, -15.873], [7.734, 4.642, -14.865], [3.865, 4.642, -14.865], [-0.003, 10.506, -14.773], [3.866, 10.506, -14.773], [5.8, 1.654, -14.279], [1.932, 1.654, -14.279], [5.807, 7.687, -13.888], [1.937, 7.687, -13.888], [1.929, 3.949, -13.212], [5.798, 3.949, -13.212], [5.803, 10.086, -13.028], [1.934, 10.086, -13.028], [3.872, 6.354, -12.944], [0.003, 6.354, -12.944], [-0.001, 8.643, -12.028], [3.868, 8.643, -12.028], [5.798, 1.298, -11.923], [1.928, 1.298, -11.923], [3.865, 11.368, -11.678], [-0.004, 11.368, -11.678], [3.864, 3.834, -11.664], [-0.005, 3.834, -11.664], [3.869, 5.922, -10.514], [-0.0, 5.922, -10.513], [3.867, 1.918, -10.284], [-0.002, 1.918, -10.284], [-0.001, 9.707, -9.988], [3.868, 9.707, -9.988], [5.803, 5.882, -9.117], [1.934, 5.881, -9.116], [1.932, 1.885, -8.877], [5.801, 1.885, -8.877], [5.802, 9.644, -8.718], [1.933, 9.644, -8.717], [5.806, 3.929, -7.656], [1.935, 3.928, -7.655], [1.934, 7.652, -7.5], [5.804, 7.652, -7.5], [5.804, 0.018, -7.453], [1.934, 0.018, -7.453], [3.869, 0.011, -6.113], [3.871, 3.887, -6.22], [3.869, 7.714, -6.147], [-0.0, 0.011, -6.113], [0.001, 3.887, -6.22], [-0.0, 7.715, -6.147], [3.869, 1.935, -4.788], [3.869, 5.804, -4.788], [3.869, 9.673, -4.788], [0.0, 1.935, -4.788], [0.0, 5.804, -4.788], [0.0, 9.673, -4.788], [5.804, 9.673, -3.42], [5.804, 1.935, -3.42], [5.804, 5.804, -3.42], [1.935, 9.673, -3.42], [1.935, 1.935, -3.42], [1.935, 5.804, -3.42], [5.804, 11.608, -2.052], [5.804, 3.869, -2.052], [5.804, 7.738, -2.052], [1.935, 11.608, -2.052], [1.935, 3.869, -2.052], [1.935, 7.738, -2.052], [0.0, 7.738, -0.684], [0.0, 0.0, -0.684], [0.0, 3.869, -0.684], [3.869, 7.738, -0.684], [3.869, 0.0, -0.684], [3.869, 3.869, -0.684], [0.0, 9.673, 0.684], [0.0, 1.935, 0.684], [0.0, 5.804, 0.684], [3.869, 9.673, 0.684], [3.869, 1.935, 0.684], [3.869, 5.804, 0.684], [1.935, 5.804, 2.052], [1.935, 9.673, 2.052], [1.935, 1.935, 2.052], [5.804, 5.804, 2.052], [5.804, 9.673, 2.052], [5.804, 1.935, 2.052], [1.935, 7.738, 3.42], [1.935, 11.608, 3.42], [1.935, 3.869, 3.42], [5.804, 7.738, 3.42], [5.804, 11.608, 3.42], [5.804, 3.869, 3.42], [3.869, 3.869, 4.788], [3.869, 7.738, 4.788], [3.869, 0.0, 4.788], [7.738, 3.869, 4.788], [7.738, 7.738, 4.788], [7.738, 0.0, 4.788], [3.866, 5.804, 6.177], [3.826, 9.671, 6.165], [3.912, 1.935, 6.15], [7.735, 5.805, 6.178], [7.7, 9.67, 6.166], [7.787, 1.935, 6.149], [5.856, 1.953, 7.507], [5.757, 9.665, 7.524], [1.887, 9.669, 7.533], [1.986, 1.946, 7.519], [5.8, 5.757, 7.558], [1.933, 5.754, 7.558], [5.712, 11.609, 8.879], [1.752, 7.735, 8.913], [5.608, 7.738, 8.912], [1.841, 11.604, 8.906], [6.022, 3.842, 8.936], [2.152, 3.839, 8.938], [3.755, 0.419, 10.235], [7.597, 0.409, 10.244], [7.502, 7.125, 10.292], [3.626, 7.168, 10.345], [4.136, 3.767, 10.366], [0.266, 3.76, 10.368], [5.582, 8.415, 11.343], [1.655, 8.421, 11.349], [0.874, 5.682, 11.924], [4.748, 5.683, 11.928], [1.576, 11.258, 12.003], [5.43, 11.254, 12.024], [3.442, 1.997, 12.027], [7.295, 1.995, 12.028], [3.533, 9.732, 12.504], [7.401, 9.767, 12.544], [2.919, 4.364, 12.766], [6.789, 4.361, 12.771], [1.456, 1.558, 13.631], [5.324, 1.556, 13.649], [5.359, 7.557, 13.689], [1.48, 7.558, 13.693], [3.433, 8.739, 14.77], [1.515, 5.162, 14.755], [7.3, 8.737, 14.791], [5.385, 5.161, 14.76], [3.415, 2.877, 14.792], [7.289, 2.876, 14.795], [1.496, 10.923, 14.862], [5.368, 10.923, 14.878], [7.295, 0.535, 15.814], [7.302, 6.382, 15.794], [3.42, 0.532, 15.809], [3.433, 6.385, 15.784], [5.33, 3.429, 16.565], [5.334, 9.224, 16.66], [1.462, 3.43, 16.564], [1.467, 9.227, 16.653], [7.255, 2.215, 17.68], [7.26, 8.014, 17.702], [3.385, 2.214, 17.678], [3.389, 8.012, 17.694], [5.318, -0.008, 17.674], [5.313, 5.749, 17.625], [1.45, -0.007, 17.668], [1.444, 5.749, 17.623], [7.263, 10.349, 18.72], [7.257, 4.536, 18.765], [3.392, 10.348, 18.72], [3.387, 4.536, 18.764], [5.333, 1.701, 19.523], [5.335, 7.391, 19.487], [1.464, 1.7, 19.522], [1.467, 7.391, 19.487]]}, "structure_relaxed_in_r2scan": {"lattice_angstrom": [[7.738, 0.0, 0.0], [0.0, 11.608, 0.0], [3.41, -4.14, 36.447]], "species": ["Pt", "Pt", "Pt", "Pt", "Pt", "Pt", "Pt", "Pt", "Ge", "Ge", "Ge", "Ge", "Ge", "Ge", "Ge", "Ge", "Pt", "Pt", "Pt", "Pt", "Pt", "Pt", "Al", "Al", "Pt", "Pt", "Al", "Al", "Al", "Al", "P", "P", "P", "P", "P", "P", "Al", "Al", "Al", "Al", "Al", "Al", "P", "P", "P", "P", "P", "P", "Al", "Al", "Al", "Al", "Al", "Al", "P", "P", "P", "P", "P", "P", "Al", "Al", "Al", "Al", "Al", "Al", "P", "P", "P", "P", "P", "P", "Al", "Al", "Al", "Al", "Al", "Al", "P", "P", "P", "P", "P", "P", "Al", "Al", "Al", "Al", "Al", "Al", "P", "P", "P", "P", "P", "P", "Al", "Al", "Al", "Al", "Al", "Al", "P", "P", "P", "P", "P", "P", "Al", "Al", "Al", "Al", "Al", "Al", "P", "P", "P", "P", "P", "P", "Al", "Al", "Al", "Al", "Al", "Al", "Pt", "Pt", "Pt", "Pt", "Pt", "Pt", "Pt", "Pt", "Ge", "Ge", "Ge", "Ge", "Ge", "Ge", "Ge", "Ge", "Pt", "Pt", "Pt", "Pt", "Pt", "Pt", "Pt", "Pt", "Ge", "Ge", "Ge", "Ge", "Ge", "Ge", "Ge", "Ge", "Pt", "Pt", "Pt", "Pt", "Pt", "Pt", "Pt", "Pt", "Ge", "Ge", "Ge", "Ge", "Ge", "Ge", "Ge", "Ge"], "cartesian_positions_angstrom": [[5.806, 3.464, -16.071], [1.936, 3.464, -16.073], [5.8, 9.197, -15.87], [1.931, 9.197, -15.87], [7.73, 1.166, -15.899], [7.733, 6.999, -15.804], [3.864, 6.998, -15.805], [3.862, 1.166, -15.898], [7.738, 4.614, -14.86], [3.869, 4.614, -14.86], [-0.003, 10.512, -14.774], [3.866, 10.512, -14.773], [5.794, 1.693, -14.302], [1.925, 1.693, -14.303], [5.807, 7.623, -13.853], [1.937, 7.623, -13.853], [1.933, 3.969, -13.204], [5.802, 3.969, -13.203], [5.807, 10.082, -13.023], [1.937, 10.082, -13.024], [3.872, 6.303, -12.938], [0.003, 6.303, -12.937], [0.003, 8.625, -12.041], [3.873, 8.626, -12.041], [5.809, 1.261, -11.991], [1.94, 1.261, -11.991], [3.874, 11.345, -11.671], [0.004, 11.345, -11.671], [3.866, 3.835, -11.647], [-0.003, 3.835, -11.647], [3.869, 5.926, -10.513], [0.001, 5.925, -10.513], [3.865, 1.906, -10.298], [-0.004, 1.906, -10.297], [-0.002, 9.687, -9.998], [3.866, 9.687, -9.998], [5.804, 5.883, -9.127], [1.934, 5.882, -9.126], [1.932, 1.9, -8.882], [5.801, 1.901, -8.883], [5.802, 9.644, -8.728], [1.932, 9.644, -8.727], [5.802, 3.934, -7.65], [1.933, 3.934, -7.649], [1.934, 7.652, -7.504], [5.803, 7.652, -7.505], [5.802, 0.021, -7.462], [1.933, 0.021, -7.462], [3.868, 0.01, -6.122], [3.868, 3.887, -6.222], [3.869, 7.716, -6.153], [-0.001, 0.01, -6.122], [-0.002, 3.888, -6.222], [-0.001, 7.716, -6.153], [3.869, 1.935, -4.788], [3.869, 5.804, -4.788], [3.869, 9.673, -4.788], [0.0, 1.935, -4.788], [0.0, 5.804, -4.788], [0.0, 9.673, -4.788], [5.804, 9.673, -3.42], [5.804, 1.935, -3.42], [5.804, 5.804, -3.42], [1.935, 9.673, -3.42], [1.935, 1.935, -3.42], [1.935, 5.804, -3.42], [5.804, 11.608, -2.052], [5.804, 3.869, -2.052], [5.804, 7.738, -2.052], [1.935, 11.608, -2.052], [1.935, 3.869, -2.052], [1.935, 7.738, -2.052], [0.0, 7.738, -0.684], [0.0, 0.0, -0.684], [0.0, 3.869, -0.684], [3.869, 7.738, -0.684], [3.869, 0.0, -0.684], [3.869, 3.869, -0.684], [0.0, 9.673, 0.684], [0.0, 1.935, 0.684], [0.0, 5.804, 0.684], [3.869, 9.673, 0.684], [3.869, 1.935, 0.684], [3.869, 5.804, 0.684], [1.935, 5.804, 2.052], [1.935, 9.673, 2.052], [1.935, 1.935, 2.052], [5.804, 5.804, 2.052], [5.804, 9.673, 2.052], [5.804, 1.935, 2.052], [1.935, 7.738, 3.42], [1.935, 11.608, 3.42], [1.935, 3.869, 3.42], [5.804, 7.738, 3.42], [5.804, 11.608, 3.42], [5.804, 3.869, 3.42], [3.869, 3.869, 4.788], [3.869, 7.738, 4.788], [3.869, 0.0, 4.788], [7.738, 3.869, 4.788], [7.738, 7.738, 4.788], [7.738, 0.0, 4.788], [3.856, 5.804, 6.18], [3.83, 9.678, 6.161], [3.901, 1.93, 6.162], [7.725, 5.805, 6.181], [7.697, 9.677, 6.161], [7.769, 1.931, 6.162], [5.839, 1.956, 7.537], [5.757, 9.668, 7.525], [1.888, 9.666, 7.52], [1.97, 1.961, 7.533], [5.786, 5.763, 7.57], [1.918, 5.764, 7.569], [5.703, 11.595, 8.92], [1.761, 7.756, 8.912], [5.627, 7.755, 8.914], [1.834, 11.598, 8.905], [5.979, 3.846, 8.95], [2.11, 3.847, 8.949], [3.732, 0.411, 10.244], [7.615, 0.408, 10.246], [7.537, 7.15, 10.282], [3.663, 7.169, 10.3], [4.084, 3.764, 10.386], [0.216, 3.763, 10.385], [5.609, 8.332, 11.378], [1.718, 8.334, 11.382], [0.847, 5.678, 11.946], [4.718, 5.679, 11.945], [1.584, 11.271, 12.032], [5.442, 11.274, 12.028], [3.467, 1.97, 12.048], [7.347, 1.968, 12.049], [3.54, 9.72, 12.453], [7.406, 9.74, 12.468], [2.905, 4.347, 12.776], [6.773, 4.344, 12.776], [1.476, 1.586, 13.665], [5.344, 1.589, 13.657], [5.378, 7.539, 13.718], [1.507, 7.538, 13.72], [3.458, 8.781, 14.76], [1.523, 5.161, 14.758], [7.327, 8.778, 14.764], [5.392, 5.162, 14.758], [3.426, 2.886, 14.791], [7.294, 2.886, 14.792], [1.538, 10.92, 14.844], [5.411, 10.92, 14.839], [7.322, 0.539, 15.774], [7.316, 6.392, 15.738], [3.456, 0.536, 15.771], [3.447, 6.391, 15.737], [5.337, 3.432, 16.554], [5.343, 9.223, 16.617], [1.469, 3.432, 16.554], [1.474, 9.222, 16.618], [7.251, 2.21, 17.652], [7.271, 7.989, 17.665], [3.381, 2.208, 17.65], [3.402, 7.99, 17.661], [5.31, 0.005, 17.627], [5.32, 5.761, 17.627], [1.44, 0.005, 17.63], [1.45, 5.761, 17.626], [7.259, 10.354, 18.677], [7.265, 4.536, 18.767], [3.39, 10.354, 18.676], [3.395, 4.535, 18.766], [5.339, 1.699, 19.503], [5.333, 7.363, 19.486], [1.471, 1.699, 19.503], [1.464, 7.363, 19.486]]}}, {"contact_face": "(010)", "contact_strains_percent": [6.0, -0.1], "area_angstrom2": 74.9, "formula": "Al44Ge31P40Pt36", "electron_barrier_eV": 0.88, "hole_barrier_eV": 1.38, "interface_energy_J_per_m2": 0.87, "rough_electron_barriers_at_the_semiconductors_upper_and_lower_faces_from_the_field_in_its_middle_eV": [0.78, 0.98], "k_mesh": [4, 4, 1], "largest_force_eV_per_angstrom": 0.09, "relaxation_settled": true, "thickest_mixed_layer_angstrom": 1.7, "contact_atoms": 67, "contact_atoms_over_3.6_angstrom_from_the_semiconductors": 41, "structure_from_the_learned_potential": {"lattice_angstrom": [[3.869, 7.738, 0.0], [-7.738, 3.869, 0.0], [3.326, -1.78, 37.796]], "species": ["Pt", "Ge", "Pt", "Ge", "Ge", "Ge", "Pt", "Pt", "Pt", "Pt", "Al", "Pt", "Ge", "Ge", "Pt", "Pt", "Ge", "Pt", "Al", "Al", "Al", "Al", "P", "P", "P", "P", "P", "Al", "Al", "Al", "Al", "Al", "P", "P", "P", "P", "P", "Al", "Al", "Al", "Al", "Al", "P", "P", "P", "P", "P", "Al", "Al", "Al", "Al", "Al", "P", "P", "P", "P", "P", "Al", "Al", "Al", "Al", "Al", "P", "P", "P", "P", "P", "Al", "Al", "Al", "Al", "Al", "P", "P", "P", "P", "P", "Al", "Al", "Al", "Al", "Al", "P", "P", "P", "P", "P", "Al", "Al", "Al", "Al", "Al", "P", "P", "P", "P", "P", "Al", "Al", "Al", "Al", "Pt", "Pt", "Pt", "Ge", "Ge", "Ge", "Pt", "Ge", "Pt", "Pt", "Pt", "Pt", "Ge", "Ge", "Ge", "Ge", "Pt", "Pt", "Ge", "Ge", "Pt", "Pt", "Pt", "Pt", "Ge", "Ge", "Pt", "Pt", "Ge", "Ge", "Ge", "Ge", "Pt", "Pt", "Ge", "Ge", "Pt", "Pt", "Pt", "Pt", "Ge", "Ge", "Pt", "Pt", "Ge", "Ge", "Ge", "Ge", "Pt", "Pt"], "cartesian_positions_angstrom": [[-1.467, 5.704, -15.285], [0.327, 3.976, -15.248], [-7.208, 3.88, -15.226], [1.915, 8.734, -15.196], [-3.778, 6.8, -14.978], [-1.441, 9.806, -15.004], [1.807, 6.212, -14.941], [-4.114, 4.274, -14.916], [-0.432, 2.223, -13.621], [-2.071, 7.942, -13.514], [-3.799, 9.748, -13.437], [-5.587, 7.755, -13.366], [-5.863, 5.23, -13.343], [-2.02, 4.165, -13.312], [-3.397, 2.063, -13.146], [-0.168, 5.836, -12.706], [1.779, 7.586, -12.728], [-7.428, 3.849, -11.778], [-3.798, 7.636, -11.643], [0.467, 3.716, -11.553], [-4.749, 3.761, -11.548], [-0.667, 7.947, -11.543], [-3.812, 9.695, -10.354], [-3.909, 1.994, -10.197], [-3.889, 5.683, -10.316], [-0.033, 5.813, -10.283], [0.065, 1.851, -10.238], [1.982, 5.858, -8.983], [-1.88, 1.954, -8.912], [-1.984, 5.727, -8.928], [-1.998, 9.675, -8.832], [-5.777, 5.815, -8.857], [-1.957, 7.686, -7.548], [1.953, 3.925, -7.567], [1.93, 7.752, -7.557], [-1.925, 3.851, -7.511], [-5.806, 3.879, -7.484], [-0.01, 7.733, -6.176], [-3.867, 3.864, -6.141], [-3.876, 7.74, -6.157], [-0.014, 0.004, -6.151], [0.028, 3.876, -6.162], [0.0, 9.673, -4.788], [-3.869, 5.804, -4.788], [-3.869, 9.673, -4.788], [0.0, 1.935, -4.788], [0.0, 5.804, -4.788], [1.935, 5.804, -3.42], [-1.935, 1.935, -3.42], [-1.935, 5.804, -3.42], [-1.935, 9.673, -3.42], [-5.804, 5.804, -3.42], [1.935, 7.738, -2.052], [-1.935, 3.869, -2.052], [-1.935, 7.738, -2.052], [-5.804, 3.869, -2.052], [1.935, 3.869, -2.052], [-3.869, 7.738, -0.684], [0.0, 0.0, -0.684], [0.0, 3.869, -0.684], [0.0, 7.738, -0.684], [-3.869, 3.869, -0.684], [-3.869, 9.673, 0.684], [0.0, 1.935, 0.684], [0.0, 5.804, 0.684], [-3.869, 1.935, 0.684], [-3.869, 5.804, 0.684], [-1.935, 5.804, 2.052], [-1.935, 9.673, 2.052], [-5.804, 5.804, 2.052], [1.935, 5.804, 2.052], [-1.935, 1.935, 2.052], [-1.935, 7.738, 3.42], [-5.804, 3.869, 3.42], [1.935, 3.869, 3.42], [1.935, 7.738, 3.42], [-1.935, 3.869, 3.42], [0.0, 3.869, 4.788], [0.0, 7.738, 4.788], [-3.869, 3.869, 4.788], [-3.869, 7.738, 4.788], [0.0, 0.0, 4.788], [0.026, 5.804, 6.164], [-3.848, 1.937, 6.164], [-3.82, 5.802, 6.15], [-3.934, 9.676, 6.168], [-0.042, 1.93, 6.182], [-1.963, 9.781, 7.42], [-5.777, 5.864, 7.451], [-1.885, 5.747, 7.535], [-1.969, 1.885, 7.616], [1.896, 5.772, 7.618], [-1.955, 7.815, 8.723], [-5.748, 3.951, 8.783], [1.79, 3.816, 8.946], [1.888, 7.673, 9.042], [-1.821, 3.813, 9.015], [-3.905, 7.704, 10.089], [0.102, 0.681, 10.108], [-3.887, 3.754, 10.241], [-0.369, 8.008, 10.46], [-0.006, 3.196, 10.437], [-2.191, 5.76, 10.545], [1.797, 7.367, 11.458], [0.045, 5.459, 11.775], [-2.669, 10.727, 11.92], [-1.479, 1.976, 12.037], [-4.173, 2.129, 12.053], [-4.057, 5.883, 12.174], [-5.672, 7.828, 12.176], [-2.767, 8.226, 12.24], [-1.887, 5.84, 13.618], [-0.252, 0.221, 13.761], [1.133, 2.334, 13.817], [-0.716, 8.103, 13.834], [-2.484, 3.402, 13.851], [-4.352, 9.222, 13.871], [-4.909, 4.275, 13.868], [1.057, 6.253, 13.96], [-4.091, 5.98, 15.561], [1.738, 8.046, 15.584], [-4.036, 2.098, 15.56], [1.818, 3.983, 15.628], [-0.855, 2.436, 15.629], [-2.823, 8.148, 15.566], [-2.549, 10.792, 15.564], [-0.538, 5.007, 15.581], [-4.725, 4.315, 17.356], [1.118, 6.3, 17.281], [-0.758, 8.129, 17.328], [1.183, 2.306, 17.375], [-2.401, 3.373, 17.38], [-4.311, 9.118, 17.401], [-0.104, 0.135, 17.416], [-2.034, 5.976, 17.391], [-4.092, 6.021, 19.105], [1.665, 7.903, 19.142], [-4.006, 2.039, 19.098], [1.775, 4.028, 19.1], [-0.916, 2.372, 19.142], [-2.818, 8.164, 19.235], [-2.444, 10.758, 19.149], [-0.521, 5.024, 19.18], [-4.684, 4.308, 20.801], [1.114, 6.284, 20.99], [-0.729, 8.128, 20.936], [1.129, 2.274, 20.827], [-2.31, 3.357, 20.974], [-4.296, 9.118, 21.034], [-0.168, 0.149, 20.879], [-1.989, 5.963, 21.059]]}, "structure_relaxed_in_r2scan": {"lattice_angstrom": [[3.869, 7.738, 0.0], [-7.738, 3.869, 0.0], [3.352, -1.757, 37.872]], "species": ["Pt", "Ge", "Pt", "Ge", "Ge", "Ge", "Pt", "Pt", "Pt", "Pt", "Al", "Pt", "Ge", "Ge", "Pt", "Pt", "Ge", "Pt", "Al", "Al", "Al", "Al", "P", "P", "P", "P", "P", "Al", "Al", "Al", "Al", "Al", "P", "P", "P", "P", "P", "Al", "Al", "Al", "Al", "Al", "P", "P", "P", "P", "P", "Al", "Al", "Al", "Al", "Al", "P", "P", "P", "P", "P", "Al", "Al", "Al", "Al", "Al", "P", "P", "P", "P", "P", "Al", "Al", "Al", "Al", "Al", "P", "P", "P", "P", "P", "Al", "Al", "Al", "Al", "Al", "P", "P", "P", "P", "P", "Al", "Al", "Al", "Al", "Al", "P", "P", "P", "P", "P", "Al", "Al", "Al", "Al", "Pt", "Pt", "Pt", "Ge", "Ge", "Ge", "Pt", "Ge", "Pt", "Pt", "Pt", "Pt", "Ge", "Ge", "Ge", "Ge", "Pt", "Pt", "Ge", "Ge", "Pt", "Pt", "Pt", "Pt", "Ge", "Ge", "Pt", "Pt", "Ge", "Ge", "Ge", "Ge", "Pt", "Pt", "Ge", "Ge", "Pt", "Pt", "Pt", "Pt", "Ge", "Ge", "Pt", "Pt", "Ge", "Ge", "Ge", "Ge", "Pt", "Pt"], "cartesian_positions_angstrom": [[-1.492, 5.613, -15.168], [0.322, 3.875, -15.254], [-7.185, 3.797, -15.215], [2.026, 8.694, -15.348], [-3.819, 6.698, -14.982], [-1.457, 9.727, -15.038], [1.795, 6.158, -14.933], [-4.185, 4.201, -15.15], [-0.366, 2.147, -13.567], [-2.093, 7.895, -13.499], [-3.834, 9.695, -13.427], [-5.614, 7.66, -13.36], [-5.813, 5.053, -13.256], [-1.959, 4.123, -13.212], [-3.282, 1.996, -13.478], [-0.029, 5.884, -12.724], [1.838, 7.617, -12.821], [-7.582, 3.816, -11.759], [-3.805, 7.629, -11.631], [0.428, 3.728, -11.542], [-4.213, 3.797, -11.674], [-0.584, 8.034, -11.612], [-3.829, 9.663, -10.34], [-3.947, 2.008, -10.139], [-3.85, 5.711, -10.277], [-0.007, 5.854, -10.302], [0.052, 1.854, -10.231], [1.98, 5.853, -8.977], [-1.893, 1.951, -8.905], [-1.935, 5.759, -8.921], [-2.018, 9.692, -8.819], [-5.78, 5.799, -8.869], [-1.943, 7.702, -7.533], [1.948, 3.913, -7.564], [1.931, 7.747, -7.549], [-1.918, 3.865, -7.517], [-5.811, 3.887, -7.476], [-0.003, 7.736, -6.168], [-3.86, 3.866, -6.148], [-3.875, 7.738, -6.165], [-0.019, 0.007, -6.149], [0.025, 3.872, -6.166], [0.0, 9.673, -4.788], [-3.869, 5.804, -4.788], [-3.869, 9.673, -4.788], [0.0, 1.935, -4.788], [0.0, 5.804, -4.788], [1.935, 5.804, -3.42], [-1.935, 1.935, -3.42], [-1.935, 5.804, -3.42], [-1.935, 9.673, -3.42], [-5.804, 5.804, -3.42], [1.935, 7.738, -2.052], [-1.935, 3.869, -2.052], [-1.935, 7.738, -2.052], [-5.804, 3.869, -2.052], [1.935, 3.869, -2.052], [-3.869, 7.738, -0.684], [0.0, 0.0, -0.684], [0.0, 3.869, -0.684], [0.0, 7.738, -0.684], [-3.869, 3.869, -0.684], [-3.869, 9.673, 0.684], [0.0, 1.935, 0.684], [0.0, 5.804, 0.684], [-3.869, 1.935, 0.684], [-3.869, 5.804, 0.684], [-1.935, 5.804, 2.052], [-1.935, 9.673, 2.052], [-5.804, 5.804, 2.052], [1.935, 5.804, 2.052], [-1.935, 1.935, 2.052], [-1.935, 7.738, 3.42], [-5.804, 3.869, 3.42], [1.935, 3.869, 3.42], [1.935, 7.738, 3.42], [-1.935, 3.869, 3.42], [0.0, 3.869, 4.788], [0.0, 7.738, 4.788], [-3.869, 3.869, 4.788], [-3.869, 7.738, 4.788], [0.0, 0.0, 4.788], [0.037, 5.799, 6.155], [-3.842, 1.942, 6.169], [-3.819, 5.802, 6.136], [-3.929, 9.678, 6.161], [-0.044, 1.933, 6.172], [-1.962, 9.787, 7.43], [-5.778, 5.86, 7.437], [-1.881, 5.746, 7.517], [-1.955, 1.901, 7.625], [1.907, 5.766, 7.615], [-1.965, 7.799, 8.706], [-5.751, 3.966, 8.796], [1.818, 3.803, 8.923], [1.875, 7.683, 9.025], [-1.821, 3.842, 9.017], [-3.905, 7.66, 10.088], [0.072, 0.644, 10.113], [-3.878, 3.73, 10.244], [-0.364, 7.992, 10.4], [0.014, 3.201, 10.424], [-2.156, 5.76, 10.575], [1.789, 7.416, 11.446], [0.064, 5.421, 11.768], [-2.654, 10.654, 11.885], [-1.417, 1.995, 12.042], [-4.183, 2.075, 12.022], [-4.033, 5.822, 12.189], [-5.628, 7.77, 12.153], [-2.768, 8.15, 12.24], [-1.838, 5.816, 13.629], [-0.216, 0.129, 13.746], [1.08, 2.303, 13.758], [-0.702, 8.087, 13.841], [-2.535, 3.396, 13.829], [-4.352, 9.14, 13.885], [-4.976, 4.231, 13.836], [1.112, 6.267, 13.907], [-4.102, 5.937, 15.553], [1.765, 7.954, 15.631], [-4.022, 2.054, 15.587], [1.759, 3.944, 15.586], [-0.944, 2.403, 15.628], [-2.827, 8.108, 15.583], [-2.527, 10.735, 15.57], [-0.533, 4.986, 15.569], [-4.696, 4.317, 17.415], [1.076, 6.263, 17.354], [-0.786, 8.088, 17.345], [1.15, 2.301, 17.359], [-2.405, 3.324, 17.412], [-4.354, 9.086, 17.386], [-0.046, 0.107, 17.379], [-2.041, 5.92, 17.379], [-4.063, 6.009, 19.147], [1.722, 7.87, 19.182], [-4.003, 1.963, 19.123], [1.759, 3.983, 19.121], [-0.905, 2.373, 19.161], [-2.855, 8.162, 19.227], [-2.438, 10.728, 19.138], [-0.512, 5.034, 19.211], [-4.684, 4.284, 20.812], [1.208, 6.263, 21.082], [-0.706, 8.103, 20.98], [1.155, 2.321, 20.9], [-2.353, 3.352, 20.944], [-4.284, 9.044, 21.09], [-0.104, 0.156, 20.868], [-1.935, 5.957, 21.108]]}}], "notes_on_the_results": {"notes": ["in 1 of its 4 cells the two crystals have mixed, so the interface isn't abrupt: the barrier there is that of the mixed layer found, and not of the contact's own crystal and face, and the interface energy includes the heat of that reaction, as far as this thin cell and short search let it go", "the search could add or remove atoms at the chemical potentials given, as if from a reservoir, and the interface energy includes what that gained; had the two crystals been their only source, with pure elements left over, the same cells would give 1.49 J/m², or less if those elements reacted in turn"]}, "run_times": ["structure search with the learned potential PET-MAD, 4 runs (145 to 174 atoms): 826 to 1,392 s each on 16 vCPUs (AMD EPYC).", "r²SCAN relaxation in our DFT code, 4 runs (145 to 174 atoms): 130 to 324 s each on 16 vCPUs (AMD EPYC, Intel Xeon).", "r²SCAN single point in our DFT code (145 atoms): 794 s on 16 vCPUs (AMD EPYC).", "r²SCAN single point in our DFT code, 3 runs (151 to 174 atoms): 126 to 373 s each on 16 vCPUs (AMD EPYC, Intel Xeon)."]}